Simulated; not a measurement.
{"property": "binding energies and charge levels of a defect pair", "host": "silicon", "formula": "Si", "space_group": "Fd-3m", "defect": "N on a site of Si next to an interstitial O", "symbol": "N_Si–O_i", "method": "The defects' values and the gaps are calculated by DFT, and not measured. The main ones are the hybrid HSE06's, with r²SCAN's beside them where those were obtained. The program is the DFT code, a plane-wave PAW code, at 420 eV, with one mean-value k-point in each supercell. In every functional the cell is held at r²SCAN's lattice, and the host's sites and the distances between them are r²SCAN's. At each charge r²SCAN relaxed many starts in the small cell (sites, bonds made or broken, spins and random moves), and the best of those in the main cell. HSE06 then relaxed the best few at the charges that might be stable, with further starts where a carrier might settle on one atom. In the main cell the lowest states' energies add r²SCAN's change from that k-point to a 2×2×2 mesh. Charged cells have Kumagai and Oba's correction (Phys. Rev. B 89, 195205), by our own code, with the static permittivity. Band edges are the perfect crystal's in the same functional, a hybrid's from a coarse mesh plus r²SCAN's change to a fine one, and they aren't shifted to the measured gap. As a check of the size, r²SCAN's lowest structures were relaxed again in the large cell. There is no spin–orbit coupling, dispersion term or vibrational energy. Each run's spin is collinear and fixed. Open shells with no net spin were tried only on dangling bonds in a covalent crystal, or where some moments had turned over by themselves. Holes on separate anions were mostly tried only with parallel spins, so their net spin is undecided.", "known_error": "Against 60 measured levels of pairs, most of them in Si and none a deep one in an oxide, this method's HSE06 missed by 0.09 eV on average and by at most 0.42, so close levels or spins may be in the wrong order, and 14 of the 60 came out metastable or at or beyond a band's edge. Against 18 measured binding energies HSE06 missed by 0.21 eV on average and by at most 0.74, nearly always binding too strongly. Other functionals' values weren't checked against measurements. Levels in wide-gap oxides and nitrides are probably less sure, since they move with the share of exact exchange. The large cell moved about 95% of r²SCAN's levels and bindings by 0.09 eV or less, though it tends to move a layered host's further. Searching 61 defects again, with three times the random moves, found a lower state in HSE06 for 5 of them, by 0.2 to 0.5 eV, and at 7 of 183 stable charges.", "definitions": "The two parts are nearest neighbours of their kinds of site, and an interstitial lies beside its partner or on an atom beside it. A binding energy is the separate parts' energy less the pair's, so it's positive where they attract. At a fixed charge the parts share it in the cheapest way that their counted states allow, which may leave a hole (h⁺) or an electron (e⁻) to the crystal. At a given Fermi level each has its own stable charge, and electrons come and go at that level. A neutral defect is the lowest of its neutral state and its charged ones with their carriers given to the crystal, at the band's edge or self-trapped. Each charge has the lowest sites, shape and spin that were found for it, so a level may join states on unlike sites. Levels are thermodynamic. Stable charges, structures and unlabelled values are HSE06's. A level at or just beyond an edge is of a localised state, and may lie inside the real gap, above all where HSE06's is too narrow. Another functional's values are for the same charges, from its own valence band, and may lie outside its own gap. They're left out where no such state was obtained in it, or its lowest isn't counted. A state isn't counted if a carrier has over 30% of its weight spread on the far half of the atoms, so shallow, hydrogen-like levels are missing, and such a donor or acceptor shows as charged across the gap. Nor is one in which the host breaks down at an extreme charge, by joining its anions with more holes than the parts bring or by further atoms leaving their sites, though most that have a milder charge's shape do count, as do most pairs with v_O at +2. Such states weren't searched in full. A state's energy is its cell's less the perfect cell's, with its electrons exchanged at the valence band's top and no reservoir for its atoms. Its nearest atoms are in Å from its middle. An atom's moment is the spin in its share of the cell, which can be a neighbour's dangling bond's. A small v is a vacancy.", "notes_with_values_in_HSE06_unless_they_name_another_method": [], "band_gap_eV": {"HSE06": 1.14, "r2SCAN": 0.77}, "binding_energies": {"at_fixed_charge": [{"reaction": "N_Si(+1) + O_i(0) → N_Si–O_i(+1)", "binding_eV": {"HSE06": 0.79, "r2SCAN": 0.8, "r2SCAN_in_the_large_cell": 0.78}}, {"reaction": "N_Si(0) + O_i(0) → N_Si–O_i(0)", "binding_eV": {"HSE06": 0.95, "r2SCAN": 0.96, "r2SCAN_in_the_large_cell": 0.95}}, {"reaction": "N_Si(-1) + O_i(0) → N_Si–O_i(-1)", "binding_eV": {"HSE06": 0.91, "r2SCAN": 0.92, "r2SCAN_in_the_large_cell": 0.9}}], "by_fermi_level_in_HSE06": [{"fermi_level": "the valence band's top", "reaction": "N_Si(+1) + O_i(0) → N_Si–O_i(+1)", "binding_eV": {"HSE06": 0.79}}, {"fermi_level": "mid-gap", "reaction": "N_Si(0) + O_i(0) → N_Si–O_i(0)", "binding_eV": {"HSE06": 0.95}}, {"fermi_level": "the conduction band's bottom", "reaction": "N_Si(-1) + O_i(0) → N_Si–O_i(-1)", "binding_eV": {"HSE06": 0.91}}], "between_neutral_defects_in_HSE06": {"binding_eV": {"HSE06": 0.95}, "with_their_carriers_in_the_crystal": []}}, "stable_charges_in_HSE06": [1, 0, -1], "charge_transition_levels": [{"transition": "(+1/0)", "above_valence_band_eV": {"HSE06": 0.3, "r2SCAN": 0.0, "r2SCAN_in_the_large_cell": 0.0}, "below_conduction_band_in_HSE06_eV": 0.84}, {"transition": "(0/-1)", "above_valence_band_eV": {"HSE06": 0.97, "r2SCAN": 0.72, "r2SCAN_in_the_large_cell": 0.71}, "below_conduction_band_in_HSE06_eV": 0.18}], "parts_alone": {"N_Si": {"stable_charges_in_HSE06": [1, 0, -1], "charge_transition_levels": [{"transition": "(+1/0)", "above_valence_band_eV": {"HSE06": 0.47, "r2SCAN": 0.17, "r2SCAN_in_the_large_cell": 0.17}, "below_conduction_band_in_HSE06_eV": 0.68}, {"transition": "(0/-1)", "above_valence_band_eV": {"HSE06": 0.93, "r2SCAN": 0.68, "r2SCAN_in_the_large_cell": 0.67}, "below_conduction_band_in_HSE06_eV": 0.22}]}, "O_i": {"stable_charges_in_HSE06": [0], "charge_transition_levels": []}}, "states": [{"method": "HSE06, with r²SCAN's change to the finer mesh in its energy", "charge": 1, "stable_for_fermi_levels_eV": [0.0, 0.3], "net_spin_μB": 0, "structure": "One O lies between the sites, with 2 Si at 1.60 to 1.65 Å. One N lies on a 4-fold site of Si, with 4 Si at 1.93 to 2.06 Å. Those two atoms are 2.66 Å apart. Of the host's other atoms, these have drawn apart: Si–Si from 2.36 to 3.17 Å.", "energy_eV": {"HSE06": -314.281}, "of_which_Kumagai_Oba_correction_eV": 0.094, "nearest_atoms": ["O 0.94 0.07 -0.93", "N -0.94 -0.07 0.93", "Si 0.10 1.17 -0.11", "Si 2.05 -0.41 -2.06", "Si -2.08 1.04 2.07", "Si 0.31 -1.30 2.00", "Si -2.02 -1.30 -0.33", "Si 3.37 -1.62 -0.58", "Si 0.56 -1.61 -3.38", "Si 1.77 2.55 0.93", "Si -0.94 2.54 -1.79"], "next_state_found": {"method": "HSE06, with r²SCAN's change to the finer mesh in its energy", "higher_by_eV": {"HSE06": 0.09}, "net_spin_μB": 0, "structure": "One O lies between the sites, with 2 Si at 1.61 to 1.64 Å. One N lies 0.56 Å from a 4-fold site of Si, with 3 Si at 1.81 to 1.87 Å. Those two atoms are 2.66 Å apart. Of the host's other atoms, these have drawn apart: Si–Si from 2.36 to 3.16 Å."}}, {"method": "HSE06, with r²SCAN's change to the finer mesh in its energy", "charge": 0, "stable_for_fermi_levels_eV": [0.3, 0.97], "net_spin_μB": 1, "structure": "One O lies between the sites, with 2 Si at 1.61 to 1.64 Å. One N lies 0.68 Å from a 4-fold site of Si, with 3 Si at 1.79 to 1.85 Å. Those two atoms are 2.67 Å apart. Of the host's other atoms, these have drawn apart: Si–Si from 2.36 to 3.16 Å. Its largest moments, in μB, are 0.57 on Si.", "energy_eV": {"HSE06": -313.978}, "of_which_Kumagai_Oba_correction_eV": 0, "nearest_atoms": ["O 0.09 -1.09 0.76", "N -0.09 1.09 -0.76", "Si -1.04 -0.21 0.03", "Si 0.58 -2.23 1.84", "Si -0.95 1.94 -2.10", "Si 1.30 1.84 0.18", "Si 1.78 -0.78 3.20", "Si 1.79 -3.59 0.39", "Si -2.34 -1.94 -1.08", "Si 1.80 -0.88 -2.45", "Si -2.44 0.71 1.69", "Si -2.44 3.38 -0.98"], "next_state_found": {"method": "HSE06", "higher_by_eV": {"HSE06": 0.45}, "net_spin_μB": 1, "structure": "One O lies between the sites, with 2 Si at 1.63 to 1.66 Å. One N lies 0.75 Å from a 4-fold site of Si, with 3 Si at 1.76 to 1.82 Å. One Si lies between the sites, with 1 O at 1.63 Å, 1 N at 1.76 Å and 4 Si at 2.41 to 3.05 Å. A 4-fold site of Si is empty, 1.18 Å from the O, 2.57 Å from the N and 1.45 Å from the Si. Its largest moments, in μB, are 0.58 on Si."}}, {"method": "HSE06, with r²SCAN's change to the finer mesh in its energy", "charge": -1, "stable_for_fermi_levels_eV": [0.97, 1.14], "net_spin_μB": 0, "structure": "One O lies between the sites, with 2 Si at 1.61 to 1.64 Å. One N lies 0.86 Å from a 4-fold site of Si, with 3 Si at 1.78 to 1.83 Å. Those two atoms are 2.68 Å apart. Of the host's other atoms, these have drawn apart: Si–Si from 2.36 to 3.16 Å.", "energy_eV": {"HSE06": -313.012}, "of_which_Kumagai_Oba_correction_eV": 0.107, "nearest_atoms": ["O 0.13 -1.11 0.75", "N -0.13 1.11 -0.75", "Si -1.00 -0.26 -0.02", "Si 0.65 -2.30 1.74", "Si -0.90 1.87 -2.18", "Si 1.36 1.75 0.09", "Si 1.86 -0.86 3.10", "Si 1.87 -3.63 0.26", "Si 1.72 -0.77 -2.38", "Si -2.38 3.31 -1.07", "Si -2.25 -2.01 -1.16", "Si -2.40 0.64 1.62", "Si 0.35 3.25 1.61"], "next_state_found": {"method": "HSE06, with r²SCAN's change to the finer mesh in its energy", "higher_by_eV": {"HSE06": 0.17}, "net_spin_μB": 0, "structure": "One N lies 0.73 Å from a 4-fold site of Si, with 3 Si at 1.79 to 1.87 Å. One O lies between the sites, with 2 Si at 1.64 to 1.66 Å. Those two atoms are 2.90 Å apart. Of the host's other atoms, these have drawn together: Si–Si from 3.85 to 2.56 Å. Of the host's other atoms, these have drawn apart: Si–Si from 2.36 to 3.15 Å."}}], "search": {"charges_tried": [-3, -2, -1, 0, 1, 2, 3], "r2SCAN_relaxations_in_the_small_cell": 478, "r2SCAN_relaxations_in_the_main_cell": 32, "HSE06_relaxations": 13}, "host_crystal": {"lattice": "relaxed in r²SCAN", "primitive_cell_Å": ["0.0000 2.7221 -2.7221", "-2.7221 -2.7221 0.0000", "0.0000 2.7221 2.7221"], "atoms_Å": ["Si -2.0415 0.6805 -2.0416", "Si -0.6805 2.0416 2.0416"], "static_permittivity_in_r2SCAN_xx_yy_zz": [11.7, 11.7, 11.7], "supercells": {"small": {"atoms": 64, "nearest_image_Å": 10.9}, "main": {"atoms": 216, "nearest_image_Å": 16.3, "matrix": [[-3, -6, -3], [-3, 0, 3], [-3, 0, -3]], "k_point": [0.23, -0.23, -0.25]}, "large": {"atoms": 512, "nearest_image_Å": 21.8}}}, "run_times": ["search of many r²SCAN relaxations, four at a time, in the small cell, 12 runs (64 to 65 atoms): 481 to 1,327 s each on 16 vCPUs (AMD EPYC).", "r²SCAN relaxation, in the main cell, 33 runs: 70 to 423 s each on 8 vCPUs (AMD EPYC).", "HSE06 band edges, in the primitive cell (2 atoms): 7 s on 32 vCPUs (AMD EPYC).", "r²SCAN band edges, in the primitive cell, 2 runs (2 atoms): 6 to 14 s each on 32 vCPUs (AMD EPYC).", "HSE06 relaxation, in the main cell, 14 runs: 7 to 26 s each on one H100.", "r²SCAN single point, in the main cell on 2×2×2 k-points, 15 runs: 87 to 360 s each on 16 vCPUs (AMD EPYC).", "r²SCAN single point, in the main cell, 5 runs: 58 to 117 s each on 8 vCPUs (AMD EPYC).", "r²SCAN relaxation, in the large cell: 113 s on 32 vCPUs (AMD EPYC).", "r²SCAN relaxation, in the large cell, 3 runs: 9 to 15 s each on one H100."]}